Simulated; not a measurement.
{"formula": "Ag2InF6", "space_group": "P2_1/c", "property": "magnetic ground state among collinear orders", "method": {"name": "r²SCAN", "program": "dft", "known_error": "On oxides and halides that come out as metals without a U in our tests, it told rightly whether a magnet has a net moment or is an antiferromagnet in 25 of 44, and gave moments to 32 of 38 that have no magnetic order. Its competing phases and elements may have used any of our builds. Put on one zero, their energies agreed within 0.13 meV per atom in nine of ten, but about one magnetic run in fifty ended in another state."}, "notes": ["The moments are spins alone, and a site's is that within a sphere whose radius is about 0.4 of its atom's shortest bond.", "A label such as F1 counts that element's sites, in the structure's order.", "Without a U, r²SCAN can turn an insulating oxide or halide with moments into a metal.", "r²SCAN can give a metal moments that are too large, or that the real one lacks, and can choose the wrong order."], "caution": "Some of these results are doubtful; see the notes after them.", "structure": {"cell": {"a": 5.787, "b": 5.429, "c": 10.761, "beta": 121.48}, "sites": [["Ag", "4e", 0.3223, 0.0689, 0.8053], ["In", "2a", 0, 0, 0], ["F", "4e", 0.0133, 0.1454, 0.1866], ["F", "4e", 0.2806, 0.7638, 0.6327], ["F", "4e", 0.3425, 0.1918, 0.0429]], "relaxed_in": "r²SCAN", "starting_structure": "a calculated one from the Alexandria database"}, "values": {"magnetic_order": "ferromagnetic", "kind_of_order_is_decided_in_this_method": false, "net_moment_μB_per_formula_unit": 1.0, "magnetisation_T": 0.081, "site_moments_μB": {"Ag": 0.33, "F1": 0.08, "F2": 0.04, "F3": 0.04}, "spin_polarisation_at_fermi_level_percent": -100, "whole_band_gap_of_the_insulating_spin_eV": 2.79, "list_of_orders": [{"order": "parallel spins", "energy_meV_per_magnetic_atom": 0}, {"order": "spins opposed in all of the Ag–Ag pairs at 3.65 Å, none at 3.95 Å and none at 4.25 Å", "energy_meV_per_magnetic_atom": 2.3}, {"order": "spins opposed in all of the Ag–Ag pairs at 3.65 Å, all at 3.95 Å and none at 4.25 Å", "energy_meV_per_magnetic_atom": 2.4}, {"order": "spins opposed in none of the Ag–Ag pairs at 3.65 Å, all at 3.95 Å and none at 4.25 Å", "energy_meV_per_magnetic_atom": 3.8}, {"order": "spins opposed in all of the Ag–Ag pairs at 3.65 Å, none at 3.95 Å and all at 4.25 Å", "energy_meV_per_magnetic_atom": 51}]}, "ground_state": {"method": "r²SCAN", "program": "dft", "energy_above_hull_meV_per_atom": 59}, "notes_on_the_results": {"notes": ["By their coarse meshes of k-points, the list's energies can be several meV off.", "The polarisation is averaged over about 0.1 eV, and is negative since it favours the minority spin.", "Another structure of this formula, one from Alexandria in space group P4_2/mnm, lies 32 meV per atom below the crystal.", "The magnetic order is undecided, since the lowest states are too close to rank with confidence. One of them has opposed spins and no net moment, and the values are for another. The pairs that F bridges at over 140° are Ag–F–Ag at 4.25 Å (141°).", "This is the lowest state found from 15 collinear starts. The list's distances and energies, per Ag, are from rougher runs with fewer k-points, on the structure relaxed from parallel spins. With the full k-points, and relaxed only where that promised a gain, the best other state lies 2.2 meV per Ag higher. The list leaves out further states, from +12.3 up.", "It is a half-metal, with its gap in the majority spin."]}}